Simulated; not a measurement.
{"formula": "Be3Mn4Si3O12S", "space_group": "P-43n", "property": "relaxed structure and ground state", "method": {"name": "r²SCAN+U (U = 1.7 eV on Mn)", "program": "dft", "in_general": "The crystal is relaxed with density functional theory in a plane-wave PAW code, using r²SCAN+U, with spin. That is r²SCAN, a meta-GGA functional, with Dudarev's U of 1.4 eV on Ti, 1 eV on V, 1 eV on Cr, 1.7 eV on Mn, 2.5 eV on Fe, 2.3 eV on Co, 2.4 eV on Ni, 2.7 eV on Mo and 3 eV on W. DFT starts from a learned potential's guess (PET-MAD or PET-OMat) where that lies near the starting structure, and from the starting structure too where the guess goes far. A few collinear magnetic orders are tried wherever a moment survives, and the relaxation keeps the starting symmetry unless such an order, or an order of the orbitals, lowers it. All this is at 0 K, for perfectly ordered crystals, without zero-point energy, spin–orbit coupling or long-range dispersion forces. Each U acts on the metal's d orbitals, made orthogonal to its neighbours' orbitals. Shinagawa et al. fitted the values to oxides' enthalpies and cathodes' voltages (2026, arXiv:2611.35542), and we refitted V's and Fe's to measured enthalpies, since theirs act on other orbitals and are too strong on these. With a U the d electrons can settle in several states. So where a magnetic ion's electrons have a choice of orbitals, or a magnet has little or no gap, the DFT code searches for the lowest state within the cell. Where its orbitals have less symmetry than the crystal, the atoms are free to follow. Bonding puts some charge into orbitals that are formally empty, most often under 0.4 of an electron for each orbital and spin, but up to about 0.75 in those that point at the anions around trivalent or tetravalent Mn or Ni. So a d shell's printed occupations add up to more than its ion's count, by about 0.3 for a divalent ion in an oxide, 1 for a trivalent one, 2 for a tetravalent one, and 2 to 4.5 where it is formally empty.", "caveats": ["The reference energies of O₂, F₂, Cl₂ and each metal with a U, and most values of U, were fitted to measured formation enthalpies, which may have included this crystal's."]}, "values": {"volume_Å3_per_atom": 12.41, "density_g_per_cm3": 3.23, "formation_energy_eV_per_atom": -2.695, "band_gap_eV": 3.88, "least_direct_gap_eV": 3.9, "magnetic_order": "antiferromagnetic", "net_spin_moment_μB_per_formula_unit": 0.0, "largest_atomic_spin_moment_μB": 4.11}, "structure": {"cell": {"a": 8.296}, "sites": [["Be", "6c", 0.25, 0.5, 0], ["Mn", "8e", 0.171, 0.171, 0.171], ["Si", "6d", 0.25, 0, 0.5], ["O", "24i", 0.0828, 0.3589, 0.6414], ["S", "2a", 0, 0, 0]], "relaxed_in": "r²SCAN+U (U = 1.7 eV on Mn)", "starting_structure": "a calculated one from the Materials Project", "before_relaxation": {"space_group": "P-43n", "cell": {"a": 8.387}, "sites": [["Be", "6c", 0.25, 0.5, 0], ["Mn", "8e", 0.1713, 0.1713, 0.1713], ["Si", "6d", 0.25, 0, 0.5], ["O", "24i", 0.0818, 0.3583, 0.6416], ["S", "2a", 0, 0, 0]]}}, "notes_on_the_results": {"notes": ["Relaxed Be₃Mn₄Si₃O₁₂S: space group P-43n, 46 atoms in the primitive cell, 12.41 Å³ per atom, 3.23 g/cm³", "Neighbours: Be has 4 O at 1.63 Å [BeO₄ tetrahedron]. Mn has 3 O at 2.07 Å and 1 S at 2.46 Å [MnO₃S tetrahedron, angles 103 to 116°]. Si has 4 O at 1.63 Å [SiO₄ tetrahedron]. O has 1 Si at 1.63 Å, 1 Be at 1.63 Å and 1 Mn at 2.07 Å. S has 4 Mn at 2.46 Å. The shortest Be–Si distance is 2.93 Å, Be–Mn 3.15 Å and Mn–Si 3.15 Å.", "Formation energy: −2.695 eV per atom, from hcp Be (space group P6_3/mmc), Mn's fitted energy, Si (space group Fd-3m), O₂'s fitted energy and orthorhombic S₈ (space group Fddd).", "Magnetism: antiferromagnetic, with no net moment. Spins are opposed in 2/3 of the Mn–Mn pairs at 4.01 Å and in 2/3 at 4.54 Å. The spins form alternating (100) layers, 1.3 to 2.8 Å apart. The moments within atomic spheres, whose radii are about 0.4 of each atom's shortest bond and so grow with it, are Mn ±4.11, O ±0.03 μB.", "This is the lowest state found from 22 collinear starts. On the structure relaxed from parallel spins, rougher runs with fewer k-points give the states these energies in meV per Mn, by the share of Mn–Mn pairs that are opposed: this order (2/3 at 4.01 Å, 2/3 at 4.54 Å and 2/3 at 6.15 Å), −17.3; 2/3 at 4.01 Å, 2/3 at 4.54 Å and 1/3 at 6.15 Å, −17.2; 2/3 at 4.01 Å, half at 4.54 Å and 2/3 at 6.15 Å, −17.2; 2/3 at 4.01 Å, half at 4.54 Å and 1/3 at 6.15 Å, −17.1; parallel, 0. With the full k-points, and relaxed only where that promised a gain, this state lies 17.2 meV per Mn below parallel spins. Relaxing this order promised next to no gain, so its structure is the one to which the parallel start relaxed. The list leaves out further states, from −17.0 up.", "Occupations of the d shells' natural orbitals, out of 1 for each spin, with U = 1.7 eV on Mn: Mn, majority 1.00 × 2, 0.99 × 3 and minority 0.07 × 3, 0.03 × 2.", "Band gap (r²SCAN+U): 3.88 eV, indirect, from M to Γ. The least direct gap is 3.90 eV, at Γ."]}, "run_times": {"this_calculation": ["The learned potential PET-OMat, first guess at the structure, which DFT may not use (46 atoms): 10 s on 4 vCPUs (Intel Xeon).", "r²SCAN+U single point, 3 runs (46 atoms, spin-polarised): from 20 s (16 k-points, light settings) to 84 s (3×3×3 k-mesh) on 4 vCPUs, summing to 2.1 min.", "r²SCAN+U single point, 24 runs (spin-polarised): from 8 s (46 atoms, 3×3×3 k-mesh, light settings) to 2.9 min (46 atoms, 5×5×5 k-mesh) on 16 vCPUs, summing to 13 min.", "r²SCAN+U relaxation (46 atoms, 3×3×3 k-mesh, spin-polarised, 5 steps): 61 s on 16 vCPUs (Intel Xeon).", "r²SCAN+U single point with band energies, 2 runs (46 atoms, 5×5×5 k-mesh, spin-polarised): 98 s (bands at 25 k-points) and 1.8 min (bands at 71 k-points) on 16 vCPUs.", "Together these used 4.7 vCPU-hours."]}}